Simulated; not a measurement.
{"material": "Ba₀.₅Pb₀.₅TiO₃/CaHf₀.₅Ti₀.₅O₃ on CaHf₀.₅Ti₀.₅O₃(001)", "family": "junctions of perovskite oxides", "design": {"substrate": "CaHf0.5Ti0.5O3", "face": "001", "first": "Ba0.5Pb0.5TiO3", "second": "CaHf0.5Ti0.5O3"}, "junction": "Ba₀.₅Pb₀.₅TiO₃/CaHf₀.₅Ti₀.₅O₃ on CaHf₀.₅Ti₀.₅O₃(001)", "structure": "perovskite", "substrate": "CaHf₀.₅Ti₀.₅O₃", "face": "(001)", "method": {"program": "dft", "version": "0.2.0 for most permittivities and relaxations of superlattices", "settings": "PAW at 520 eV. Each layer is relaxed in r²SCAN as a strained bulk crystal. Its band edges are those of a dielectric-dependent hybrid, which is PBE0 with its share of exact exchange set once to the inverse of the layer's electronic permittivity in r²SCAN. r²SCAN adds the shifts from a finer k-mesh and from spin–orbit coupling. The potentials at the atoms of an r²SCAN superlattice line up the two layers, whose middles are held while the interfaces relax, and the barriers are the mean of its two interfaces'."}, "check_against_measurements": {"summary": "The barrier for holes was compared with five measured junctions (Schafranek et al., 2011; Treske et al., 2015; Baniecki et al., 2017; Kim et al., 2019; Hoffmann et al., 2026), which are too few for a verdict. Two of the five are photoemission values that their authors think 0.3 and 0.4 eV too small, and two more junctions were left out since laboratories disagree. Its mean error was 0.58 eV in a value, more than the measured values' mean size of 0.34 eV, and 0.43 eV in a change between two junctions, which beats predicting no change (0.73 eV) only through one of the five. Two barriers calculated as 1.1 eV were measured as 0.16 and 0.30 eV, and one calculated as −0.54 eV as 0.15 eV. HSE06, which hadn't been chosen beforehand, did better on the same five, with 0.37 eV in a value and 0.16 eV in a change. The barrier for electrons did worse than predicting no change, with a mean error of 1.2 eV on six junctions, whose values were derived from valence offsets and gaps, or from tunnelling fits that their authors call underestimates (Kim et al., 2017 and 2019; Cho et al., 2021). Alloys and the gaps are unchecked.", "properties": {"barrier for holes": {"bar": "missed, with too few cases, an error in a change of 0.43 eV, against a bar of 0.35 and 0.73 for predicting no change, and an error in a value of 0.58 eV, against a bar of 0.17", "least_change_taken_as_resolved": "0.75 eV"}}, "failed": {"barrier for electrons": "an error in a change of 0.83 eV, against a bar of 0.13 and 0.27 for predicting no change"}}, "warnings": "An alloy is one small ordered cell, the interfaces are undoped, and the atoms don't vibrate. Whether a layer could be grown, or would relax its strain, separate or take another structure, is untested. Each bulk layer keeps a centre of inversion, so a ferroelectric is calculated unpolarised. The superlattice's free planes can polarise. In five junctions with a titanate, barring their moves in the plane changed the r²SCAN line-up by up to 0.05 eV. Relaxed in the DFT code's r²SCAN, eleven alloys' lattice constants lay from 0.1% below to 0.8% above the interpolated ones, so an alloy's strains can be out by that much. Two B cations in equal amounts are in rock-salt order, whose gap may be far from a random alloy's. The layers share an AO plane at one interface and a BO₂ plane at the other, and the barriers are the mean of the two. Those planes leave no charge even where the cations' valences differ, so any electron gas is left out.", "definitions": "The barrier for electrons is the second layer's conduction edge less the first's, and that for holes is the first's valence edge less the second's. Of the four methods, the last is the result, and the only one that the check against measurements speaks of. The substrate only sets the lattice in the plane. Strain is positive under tension, against a lattice that in an alloy is interpolated linearly between calculated ones.", "barriers_from_the_first_layer_into_the_second_eV": {"r²SCAN": {"electrons": 0.889, "holes": 0.767}, "HSE06": {"electrons": 0.978, "holes": 1.061}, "dielectric-dependent hybrid": {"electrons": 1.17, "holes": 1.273}, "that hybrid with spin–orbit coupling": {"electrons": 1.19, "holes": 1.266}}, "calculated_alignment": "straddling (type I)", "layers": [{"material": "Ba₀.₅Pb₀.₅TiO₃", "is_an_ordered_model_of_an_alloy": true, "strains_along_the_cell_vectors_in_the_plane_percent": [-1.52, -1.52], "principal_strains_in_the_plane_percent": [-1.52, -1.52], "strain_along_the_growth_percent": 1.25, "mean_bonds_A": {"Ti–O": 1.97}, "mean_B_O_B_angles_degrees": {"in the plane": 179.4, "across the plane": 180.0}, "electronic_permittivity_r2scan": 6.72, "share_of_exact_exchange": 0.149, "orbitals_of_the_edges_r2scan": {"valence": {"O 2p": 0.739, "Pb 6s": 0.26}, "conduction": {"Ti 3d": 0.998}}, "gap_eV": {"r²SCAN": 1.752, "HSE06": 2.547, "dielectric-dependent hybrid": 2.497, "that hybrid with spin–orbit coupling": 2.461}, "structure_before_relaxing_A": {"symbols": ["O", "O", "O", "O", "O", "O", "O", "O", "O", "O", "O", "O", "Ti", "Ti", "Ti", "Ti", "Ba", "Pb", "Ba", "Pb"], "cell": [[5.521, 0.0, 0.0], [0.0, 5.521, 0.0], [0.0, 0.0, 8.00202]], "positions": [[1.242225, 1.518275, -0.200027], [4.002725, 1.242225, 0.200027], [1.518275, 4.278775, -0.200027], [4.278775, 4.002725, 0.200027], [0.276082, 0.0, 2.000505], [2.484418, 2.7605, 2.000505], [1.242225, 1.518275, 4.201037], [4.002725, 1.242225, 3.800983], [1.518275, 4.278775, 4.201037], [4.278775, 4.002725, 3.800983], [-0.276082, 0.0, 6.001515], [3.036582, 2.7605, 6.001515], [0.0, 0.0, 0.0], [2.7605, 2.7605, 0.0], [0.0, 0.0, 4.00101], [2.7605, 2.7605, 4.00101], [2.7605, 0.0, 2.000505], [0.0, 2.7605, 2.000505], [2.7605, 0.0, 6.001515], [0.0, 2.7605, 6.001515]]}, "structure_after_relaxing_A": {"symbols": ["O", "O", "O", "O", "O", "O", "O", "O", "O", "O", "O", "O", "Ti", "Ti", "Ti", "Ti", "Ba", "Pb", "Ba", "Pb"], "cell": [[5.521, 0.0, 0.0], [0.0, 5.521, 0.0], [0.0, 0.0, 8.028405]], "positions": [[1.373434, 1.387072, 8.028305], [4.14743, 1.386927, 0.000199], [1.37357, 4.134073, 8.028205], [4.147566, 4.133928, 0.0001], [0.000236, -8.1e-05, 2.007101], [2.760154, 2.760513, 2.007101], [1.373434, 1.387072, 4.014303], [4.14743, 1.386927, 4.014003], [1.37357, 4.134073, 4.014402], [4.147566, 4.133928, 4.014102], [5.520764, 8.1e-05, 6.021304], [2.760846, 2.760487, 6.021304], [0.0, -0.0, 0.0], [2.7605, 2.7605, 0.0], [0.0, -0.0, 4.014202], [2.7605, 2.7605, 4.014202], [2.760554, -6e-06, 2.007101], [6.8e-05, 2.760451, 2.007101], [2.760446, 6e-06, 6.021304], [-6.8e-05, 2.760549, 6.021304]]}}, {"material": "CaHf₀.₅Ti₀.₅O₃", "is_an_ordered_model_of_an_alloy": true, "strains_along_the_cell_vectors_in_the_plane_percent": [0.0, 0.0], "principal_strains_in_the_plane_percent": [-0.0, -0.0], "strain_along_the_growth_percent": -0.03, "mean_bonds_A": {"Hf–O": 2.071, "Ti–O": 1.967}, "mean_B_O_B_angles_degrees": {"in the plane": 150.6, "across the plane": 150.0}, "electronic_permittivity_r2scan": 4.76, "share_of_exact_exchange": 0.21, "orbitals_of_the_edges_r2scan": {"valence": {"O 2p": 0.987}, "conduction": {"O 2p": 0.04, "Hf 5d": 0.199, "Ti 3d": 0.758}}, "gap_eV": {"r²SCAN": 3.408, "HSE06": 4.586, "dielectric-dependent hybrid": 4.939, "that hybrid with spin–orbit coupling": 4.917}, "structure_before_relaxing_A": {"symbols": ["O", "O", "O", "O", "O", "O", "O", "O", "O", "O", "O", "O", "Hf", "Ti", "Ti", "Hf", "Ca", "Ca", "Ca", "Ca"], "cell": [[5.521, 0.0, 0.0], [0.0, 5.521, 0.0], [0.0, 0.0, 7.808]], "positions": [[1.242225, 1.518275, -0.195197], [4.002725, 1.242225, 0.195197], [1.518275, 4.278775, -0.195197], [4.278775, 4.002725, 0.195197], [0.276054, 0.0, 1.952], [2.484446, 2.7605, 1.952], [1.242225, 1.518275, 4.099197], [4.002725, 1.242225, 3.708803], [1.518275, 4.278775, 4.099197], [4.278775, 4.002725, 3.708803], [-0.276054, 0.0, 5.856], [3.036554, 2.7605, 5.856], [0.0, 0.0, 0.0], [2.7605, 2.7605, 0.0], [0.0, 0.0, 3.904], [2.7605, 2.7605, 3.904], [2.7605, 0.0, 1.952], [0.0, 2.7605, 1.952], [2.7605, 0.0, 5.856], [0.0, 2.7605, 5.856]]}, "structure_after_relaxing_A": {"symbols": ["O", "O", "O", "O", "O", "O", "O", "O", "O", "O", "O", "O", "Hf", "Ti", "Ti", "Hf", "Ca", "Ca", "Ca", "Ca"], "cell": [[5.521, 0.0, 0.0], [0.0, 5.521, 0.0], [-0.033893, 0.0, 7.805424]], "positions": [[1.142146, 1.660971, 7.432599], [3.847746, 1.164949, 0.372496], [1.639362, 4.356051, 7.432928], [4.344962, 3.860029, 0.372825], [0.491899, 0.15001, 2.006432], [2.251655, 2.91051, 1.89628], [1.070299, 1.595551, 4.275208], [3.919592, 1.099529, 3.529887], [1.567516, 4.421471, 4.275537], [4.416808, 3.925449, 3.530216], [4.995209, -0.15001, 5.798992], [3.235453, 2.61049, 5.909144], [-0.0, -0.0, -0.0], [2.7605, 2.7605, -0.0], [-0.016946, -0.0, 3.902712], [2.743554, 2.7605, 3.902712], [2.803472, -0.238275, 1.939865], [-0.059918, 2.522225, 1.962847], [2.683636, 0.238275, 5.865559], [0.026025, 2.998775, 5.842577]]}}], "superlattice": {"thicknesses_A": {"Ba₀.₅Pb₀.₅TiO₃": 22.1, "CaHf₀.₅Ti₀.₅O₃": 25.4}, "atoms_held": [1, 3, 6, 8, 11, 14, 17, 20, 23, 26, 29, 31, 34, 36, 39, 42, 45, 48, 51, 53, 56, 59, 63, 66, 70, 73, 76, 79, 82, 85, 89, 92, 95, 98, 102, 105, 108, 111, 115, 118], "structure_before_relaxing_A": {"symbols": ["O", "O", "O", "O", "O", "O", "O", "O", "O", "O", "O", "O", "O", "O", "O", "O", "O", "O", "O", "O", "O", "O", "O", "O", "O", "O", "O", "O", "O", "O", "O", "O", "O", "Ti", "Ti", "Ti", "Ti", "Ti", "Ti", "Ti", "Ti", "Ti", "Ti", "Ti", "Ba", "Ba", "Ba", "Pb", "Pb", "Pb", "Ba", "Ba", "Pb", "Pb", "Pb", "O", "O", "O", "O", "O", "O", "O", "O", "O", "O", "O", "O", "O", "O", "O", "O", "O", "O", "O", "O", "O", "O", "O", "O", "O", "O", "O", "O", "O", "O", "O", "O", "O", "O", "O", "O", "O", "O", "O", "Hf", "Hf", "Hf", "Ti", "Ti", "Ti", "Ti", "Ti", "Ti", "Ti", "Hf", "Hf", "Hf", "Ca", "Ca", "Ca", "Ca", "Ca", "Ca", "Ca", "Ca", "Ca", "Ca", "Ca", "Ca", "Ca"], "cell": [[5.521, 0.0, 0.0], [0.0, 5.521, 0.0], [-0.110152, 0.0, 47.445742]], "positions": [[1.263282, 1.387072, 47.445642], [1.373434, 1.387072, 8.028305], [1.373434, 1.387072, 16.05671], [4.14743, 1.386927, 8.028604], [4.14743, 1.386927, 16.057009], [1.263418, 4.134073, 47.445542], [1.37357, 4.134073, 8.028205], [1.37357, 4.134073, 16.05661], [4.147566, 4.133928, 8.028505], [4.147566, 4.133928, 16.05691], [0.000236, 5.520919, 2.007101], [0.000236, 5.520919, 10.035506], [0.000236, 5.520919, 18.063911], [2.760154, 2.760513, 2.007101], [2.760154, 2.760513, 10.035506], [2.760154, 2.760513, 18.063911], [1.373434, 1.387072, 4.014303], [1.373434, 1.387072, 12.042708], [1.373434, 1.387072, 20.071113], [4.14743, 1.386927, 4.014003], [4.14743, 1.386927, 12.042408], [4.14743, 1.386927, 20.070813], [1.37357, 4.134073, 4.014402], [1.37357, 4.134073, 12.042807], [1.37357, 4.134073, 20.071212], [4.147566, 4.133928, 4.014102], [4.147566, 4.133928, 12.042507], [4.147566, 4.133928, 20.070912], [-0.000236, 8.1e-05, 6.021304], [-0.000236, 8.1e-05, 14.049709], [2.760846, 2.760487, 6.021304], [2.760846, 2.760487, 14.049709], [2.760846, 2.760487, 22.078114], [0.0, 0.0, 0.0], [0.0, 0.0, 8.028405], [0.0, 0.0, 16.05681], [2.7605, 2.7605, 8.028405], [2.7605, 2.7605, 16.05681], [0.0, 0.0, 4.014202], [0.0, 0.0, 12.042607], [0.0, 0.0, 20.071012], [2.7605, 2.7605, 4.014202], [2.7605, 2.7605, 12.042607], [2.7605, 2.7605, 20.071012], [2.760554, 5.520994, 2.007101], [2.760554, 5.520994, 10.035506], [2.760554, 5.520994, 18.063911], [6.8e-05, 2.760451, 2.007101], [6.8e-05, 2.760451, 10.035506], [6.8e-05, 2.760451, 18.063911], [2.760446, 6e-06, 6.021304], [2.760446, 6e-06, 14.049709], [-6.8e-05, 2.760549, 6.021304], [-6.8e-05, 2.760549, 14.049709], [-6.8e-05, 2.760549, 22.078114], [1.167565, 1.660971, 23.656645], [1.133672, 1.660971, 31.462069], [1.099779, 1.660971, 39.267493], [3.839272, 1.164949, 24.401966], [3.805379, 1.164949, 32.20739], [3.771486, 1.164949, 40.012814], [3.847746, 1.164949, 0.372496], [1.664781, 4.356051, 23.656974], [1.630888, 4.356051, 31.462398], [1.596995, 4.356051, 39.267822], [4.336488, 3.860029, 24.402295], [4.302595, 3.860029, 32.207719], [4.268702, 3.860029, 40.013143], [4.344962, 3.860029, 0.372825], [0.483425, 0.15001, 26.035902], [0.449532, 0.15001, 33.841326], [0.415639, 0.15001, 41.64675], [2.243181, 2.91051, 25.92575], [2.209288, 2.91051, 33.731174], [2.175395, 2.91051, 41.536598], [1.061825, 1.595551, 28.304678], [1.027932, 1.595551, 36.110102], [0.994039, 1.595551, 43.915526], [3.911118, 1.099529, 27.559357], [3.877225, 1.099529, 35.364781], [3.843332, 1.099529, 43.170205], [1.559042, 4.421471, 28.305007], [1.525149, 4.421471, 36.110431], [1.491256, 4.421471, 43.915855], [4.408334, 3.925449, 27.559686], [4.374441, 3.925449, 35.36511], [4.340548, 3.925449, 43.170534], [5.020628, 5.37099, 22.023038], [4.986735, 5.37099, 29.828462], [4.952842, 5.37099, 37.633886], [4.918949, 5.37099, 45.43931], [3.226979, 2.61049, 29.938614], [3.193086, 2.61049, 37.744038], [3.159193, 2.61049, 45.549462], [-0.008474, 0.0, 24.02947], [-0.042367, 0.0, 31.834894], [-0.07626, 0.0, 39.640318], [2.752026, 2.7605, 24.02947], [2.718133, 2.7605, 31.834894], [2.68424, 2.7605, 39.640318], [2.7605, 2.7605, 0.0], [-0.02542, 0.0, 27.932182], [-0.059313, 0.0, 35.737606], [-0.093206, 0.0, 43.54303], [2.73508, 2.7605, 27.932182], [2.701187, 2.7605, 35.737606], [2.667294, 2.7605, 43.54303], [2.794998, 5.282725, 25.969335], [2.761105, 5.282725, 33.774759], [2.727212, 5.282725, 41.580183], [5.452608, 2.522225, 25.992317], [5.418715, 2.522225, 33.797741], [5.384822, 2.522225, 41.603165], [2.709055, 0.238275, 22.089605], [2.675162, 0.238275, 29.895029], [2.641269, 0.238275, 37.700453], [2.607376, 0.238275, 45.505877], [0.017551, 2.998775, 29.872047], [-0.016342, 2.998775, 37.677471], [-0.050235, 2.998775, 45.482895]]}, "structure_after_relaxing_A": {"symbols": ["O", "O", "O", "O", "O", "O", "O", "O", "O", "O", "O", "O", "O", "O", "O", "O", "O", "O", "O", "O", "O", "O", "O", "O", "O", "O", "O", "O", "O", "O", "O", "O", "O", "Ti", "Ti", "Ti", "Ti", "Ti", "Ti", "Ti", "Ti", "Ti", "Ti", "Ti", "Ba", "Ba", "Ba", "Pb", "Pb", "Pb", "Ba", "Ba", "Pb", "Pb", "Pb", "O", "O", "O", "O", "O", "O", "O", "O", "O", "O", "O", "O", "O", "O", "O", "O", "O", "O", "O", "O", "O", "O", "O", "O", "O", "O", "O", "O", "O", "O", "O", "O", "O", "O", "O", "O", "O", "O", "O", "Hf", "Hf", "Hf", "Ti", "Ti", "Ti", "Ti", "Ti", "Ti", "Ti", "Hf", "Hf", "Hf", "Ca", "Ca", "Ca", "Ca", "Ca", "Ca", "Ca", "Ca", "Ca", "Ca", "Ca", "Ca", "Ca"], "cell": [[5.521, 0.0, 0.0], [0.0, 5.521, 0.0], [-0.110152, 0.0, 47.445742]], "positions": [[1.185021, 1.437807, 47.17582], [1.373434, 1.387072, 8.028305], [1.381842, 1.339991, 16.041518], [4.14743, 1.386927, 8.028604], [4.148406, 1.352941, 16.084315], [1.431451, 4.219305, 47.159152], [1.37357, 4.134073, 8.028205], [1.356938, 4.09248, 16.026496], [4.147566, 4.133928, 8.028505], [4.147807, 4.096496, 16.086359], [0.082898, 5.426215, 2.001944], [0.000236, 5.520919, 10.035506], [0.057479, 5.426791, 18.069666], [2.661204, 2.760624, 1.975058], [2.760154, 2.760513, 10.035506], [2.684437, 2.773327, 18.057354], [1.395088, 1.328355, 4.035542], [1.373434, 1.387072, 12.042708], [1.38188, 1.359894, 20.220681], [4.14524, 1.339017, 3.974575], [4.14743, 1.386927, 12.042408], [4.113106, 1.310468, 19.974038], [1.366686, 4.077594, 4.04264], [1.37357, 4.134073, 12.042807], [1.494326, 4.196476, 20.271752], [4.14811, 4.079854, 3.958751], [4.147566, 4.133928, 12.042507], [4.221314, 4.046467, 19.973158], [-0.016692, -0.070444, 6.019482], [-0.000236, 8.1e-05, 14.049709], [2.793515, 2.763288, 6.017101], [2.760846, 2.760487, 14.049709], [3.017115, 2.631648, 22.04061], [-0.038606, 0.110164, -0.090779], [0.0, 0.0, 8.028405], [-0.002142, 0.069184, 16.045582], [2.7605, 2.7605, 8.028405], [2.733334, 2.808639, 16.083765], [0.000356, 0.088566, 3.982973], [0.0, 0.0, 12.042607], [-0.032428, 0.095649, 20.07363], [2.732696, 2.810319, 4.005683], [2.7605, 2.7605, 12.042607], [2.774259, 2.845198, 20.132082], [2.752632, 5.547182, 1.989994], [2.760554, 5.520994, 10.035506], [2.74769, 5.555507, 18.072975], [-0.030887, 2.920208, 2.050121], [6.8e-05, 2.760451, 10.035506], [-0.052227, 2.90941, 18.006993], [2.757341, 0.018389, 6.020049], [2.760446, 6e-06, 14.049709], [-0.028971, 2.866966, 6.034357], [-6.8e-05, 2.760549, 14.049709], [0.002548, 2.838284, 21.968143], [1.201885, 1.668468, 23.829581], [1.133672, 1.660971, 31.462069], [1.103932, 1.658248, 39.262883], [3.899508, 1.196005, 24.337664], [3.805379, 1.164949, 32.20739], [3.773739, 1.170576, 40.020339], [4.054781, 1.228507, 0.074975], [1.782973, 4.433829, 23.698534], [1.630888, 4.356051, 31.462398], [1.593245, 4.355626, 39.264055], [4.370581, 3.861354, 24.397028], [4.302595, 3.860029, 32.207719], [4.266525, 3.865807, 40.022548], [4.305357, 3.970334, 0.117432], [0.49047, 0.120429, 26.048931], [0.449532, 0.15001, 33.841326], [0.412895, 0.158828, 41.653723], [2.277096, 2.932704, 25.931993], [2.209288, 2.91051, 33.731174], [2.16727, 2.916368, 41.531857], [1.077948, 1.591319, 28.298522], [1.027932, 1.595551, 36.110102], [0.945432, 1.647858, 43.907154], [3.924136, 1.099976, 27.545249], [3.877225, 1.099529, 35.364781], [3.829444, 1.103252, 43.201662], [1.566421, 4.413337, 28.323948], [1.525149, 4.421471, 36.110431], [1.52583, 4.473881, 43.890845], [4.429173, 3.916022, 27.571264], [4.374441, 3.925449, 35.36511], [4.33697, 3.944239, 43.206528], [5.183037, 5.497478, 22.005255], [4.987703, 5.374446, 29.830287], [4.952842, 5.37099, 37.633886], [5.029978, 5.393123, 45.48423], [3.236809, 2.606163, 29.941734], [3.193086, 2.61049, 37.744038], [3.070234, 2.644314, 45.531025], [0.041823, -0.048949, 24.043017], [-0.042367, 0.0, 31.834894], [-0.077101, 0.004216, 39.640742], [2.738485, 2.749904, 24.060168], [2.718133, 2.7605, 31.834894], [2.682252, 2.764566, 39.638497], [2.799887, 2.854606, -0.034972], [-0.015574, -0.008178, 27.937498], [-0.059313, 0.0, 35.737606], [-0.06235, -0.000827, 43.543034], [2.752879, 2.76528, 27.942165], [2.701187, 2.7605, 35.737606], [2.645656, 2.754601, 43.531754], [2.820423, 5.301084, 25.926282], [2.761105, 5.282725, 33.774759], [2.735637, 5.286523, 41.599774], [5.4722, 2.496969, 25.990399], [5.418715, 2.522225, 33.797741], [5.371219, 2.527034, 41.630283], [2.775015, 0.184561, 21.954816], [2.677388, 0.238884, 29.897723], [2.641269, 0.238275, 37.700453], [2.644445, 0.200305, 45.562021], [0.028626, 2.997767, 29.866511], [-0.016342, 2.998775, 37.677471], [-0.086468, 2.977369, 45.59337]]}}, "run_times": ["r²SCAN relaxation of a strained layer in the DFT code, 4 runs (20 atoms): 45 to 91 s each on 16 vCPUs (Intel Xeon).", "r²SCAN bands and permittivity of a strained layer in the DFT code, 2 runs (20 atoms): 146 to 252 s each on 16 vCPUs (Intel Xeon).", "r²SCAN, HSE06, dielectric-dependent hybrid and spin–orbit levels of a strained layer in the DFT code, 2 runs (20 atoms): 158 to 200 s each on 16 vCPUs (Intel Xeon).", "r²SCAN relaxation of the superlattice (120 atoms): 675 s on 16 vCPUs (Intel Xeon)."]}